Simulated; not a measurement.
{"formula": "BaEr2ZnO5", "space_group": "Pnma", "property": "relaxed structure and ground state", "method": {"name": "r²SCAN0", "program": "our DFT code", "in_general": "The crystal is relaxed with density functional theory in our DFT code, a plane-wave PAW code, using r²SCAN0, a hybrid of r²SCAN with a quarter of exact exchange, with spin. DFT starts from a learned potential's guess (PET-MAD or PET-OMat) where that lies near the starting structure, and from the starting structure too where the guess goes far. A few collinear magnetic orders are tried wherever a moment survives, and the relaxation keeps the starting symmetry unless such an order lowers it. All this is at 0 K, for perfectly ordered crystals, without zero-point energy, spin–orbit coupling, a Hubbard U or long-range dispersion forces. Here r²SCAN relaxes each crystal first and searches its magnetic orders. r²SCAN0 then relaxes it again on a coarser k-mesh, and its energy is corrected to the usual mesh by the change that r²SCAN shows between the two. In HSE06, where we tested it, that leaves an error of about 2 meV per atom in an insulator, and up to 20 in a metal. Where both functionals give a crystal no moments and a gap of over 0.15 eV, and r²SCAN shows that the coarser mesh displaces its structure, that is corrected in the same way.", "caveats": ["Holding 4f in the core can leave false steps in formation energy against La and Lu, which keep it in the valence. We haven't measured them in r²SCAN0. A frozen 4f shell overstates the lanthanides' contraction. In our r²SCAN tests against measured cells, insulators' volumes were typically 2% too large with Pr or Nd and 1 to 2% too small with Dy to Tm, against 0.5% too large with Y, La or Lu.", "Our PAW files hold the 4f electrons of Er in the core, as those of a trivalent ion, so its 4f moments and levels are left out unless a method treats that shell by name."]}, "notes": ["Er is calculated as trivalent, with its 4f electrons held in the core, so their moment and levels are left out. Its PAW file is pslibrary's, regenerated by Quantum ESPRESSO 7.5's atomic code with an added f projector that was set by agreement with VASP.", "Holding 4f in the core can leave false steps in formation energy against La and Lu, which keep it in the valence. We haven't measured them in r²SCAN0. A frozen 4f shell overstates the lanthanides' contraction. In our r²SCAN tests against measured cells, insulators' volumes were typically 2% too large with Pr or Nd and 1 to 2% too small with Dy to Tm, against 0.5% too large with Y, La or Lu."], "values": {"volume_Å3_per_atom": 13.29, "density_g_per_cm3": 8.57, "formation_energy_eV_per_atom": -3.252, "band_gap_eV": 5.83, "least_direct_gap_eV": 5.83, "magnetic_order_without_4f_moments": "none"}, "structure": {"cell": {"a": 12.168, "b": 5.637, "c": 6.973}, "sites": [["Ba", "4c", 0.1008, 0.25, 0.0776], ["Er", "4c", 0.208, 0.25, 0.6211], ["Er", "4c", 0.4257, 0.25, 0.9003], ["Zn", "4c", 0.3493, 0.25, 0.3095], ["O", "4c", 0.3983, 0.25, 0.5771], ["O", "8d", 0.066, 0.5017, 0.6645], ["O", "8d", 0.2249, 0.0005, 0.3604]], "relaxed_in": "r²SCAN0", "starting_structure": "a measured one from the Crystallography Open Database", "before_relaxation": {"space_group": "Pnma", "cell": {"a": 12.298, "b": 5.694, "c": 7.045}, "sites": [["Ba", "4c", 0.1011, 0.25, 0.0761], ["Er", "4c", 0.2076, 0.25, 0.6205], ["Er", "4c", 0.4256, 0.25, 0.9001], ["Zn", "4c", 0.3507, 0.25, 0.3073], ["O", "4c", 0.4003, 0.25, 0.5776], ["O", "8d", 0.0688, 0.505, 0.6744], ["O", "8d", 0.225, 0.003, 0.3607]]}}, "measured": ["Measured at an unlisted temperature: a = 12.298 Å, b = 5.694 Å and c = 7.045 Å (Kaduk et al., Journal of Research of the National Institute of Standards and Technology, 1999; COD 1521352). The relaxed volume is 3.0% smaller. In the measured cell, the relaxed fractional coordinates put every atom within 0.08 Å of its measured place."], "notes_on_the_results": {"notes": ["Relaxed BaEr₂ZnO₅: space group Pnma, 36 atoms in the primitive cell, 13.29 Å³ per atom, 8.57 g/cm³", "Neighbours: Ba has 11 O at 2.69 to 3.24 Å and 1 Zn at 3.16 Å. Er1 and Er2 have 7 O at 2.26 to 2.34 Å and 1 Zn at 2.77 to 3.00 Å. Zn has 5 O (1 at 1.96, 2 at 2.01 and 2 at 2.10 Å) and 2 Er at 2.77 and 3.00 Å [ZnO₅ square pyramid]. O1 has 1 Zn at 1.96 Å, 2 Er at 2.28 and 2.34 Å and 3 Ba (1 at 2.69 and 2 at 2.82 Å). O2 and O3 have 1 Zn at 2.01 to 2.10 Å, 3 Er at 2.26 to 2.33 Å and 2 Ba at 2.86 to 3.24 Å. The shortest Er–Er distance is 3.29 Å, Ba–Er 3.44 Å and Ba–Ba 3.89 Å.", "Formation energy: −3.252 eV per atom, from bcc Ba (space group Im-3m), hcp Er (space group P6_3/mmc, with weak ferromagnetic 5d moments in r²SCAN0), hcp Zn (space group P6_3/mmc) and O₂ molecules.", "Magnetism: no moments. Er's 4f moment is left out, since its 4f electrons are held in the core.", "r²SCAN had relaxed the crystal to 13.45 Å³ per atom.", "Band gap (r²SCAN0): 5.83 eV, direct, at Γ. On this structure r²SCAN's gap is 3.69 eV, and direct."]}, "run_times": {"this_calculation": ["The learned potential PET-OMat, first guess at the structure, which DFT may not use (36 atoms): 7 s on 4 vCPUs (Intel Xeon).", "Our DFT code, r²SCAN single point, 3 runs (36 atoms): from 14 s to 24 s (both of those: 80 k-points) on 16 vCPUs (AMD EPYC), summing to 58 s.", "Our DFT code, r²SCAN single point (36 atoms, 8 k-points): 15 s on 4 vCPUs (Intel Xeon).", "Our DFT code, r²SCAN relaxation (36 atoms, 24 k-points, 6 steps): 11 s on 16 vCPUs (AMD EPYC).", "Our DFT code, r²SCAN0 relaxation (36 atoms, 8 k-points, 6 steps): 17 min on 16 vCPUs (AMD EPYC).", "Our DFT code, r²SCAN single point with band energies (36 atoms, 24 k-points, bands at 60 k-points): 53 s on 16 vCPUs (AMD EPYC).", "Our DFT code, r²SCAN single point with band energies (36 atoms, 24 k-points, bands at 4 k-points): 28 s on 4 vCPUs (Intel Xeon).", "Our DFT code, r²SCAN0 single point with band energies (36 atoms, 18 k-points, bands at 1 k-point): 5.4 min on 16 vCPUs (AMD EPYC).", "Together these used 6.6 vCPU-hours."]}}